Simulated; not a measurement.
{"formula": "Mg3CdTe4", "space_group": "P-43m", "property": "a dopant's or impurity's charge states, levels and formation energy", "of": {"defect": "interstitial Mn"}, "series": ["Guests between the atoms in Mg3CdTe4 (P-43m)", "Mn between the atoms in different crystals"], "results": {"r²SCAN+rVV10": {"method": {"name": "r²SCAN+rVV10 supercell at one k-point, searched from several starting structures in PBEsol, with more supplied afterwards, corrected for its size, and set against HSE06's band edges, with the energies of the states that are stable or nearly so from a larger supercell of 96 atoms", "program": "VASP 6.6.1 for the supercells and the alignment of the band edges, and our DFT code for the host's permittivities, gap in HSE06 and competing phases, with our own scripts for the search, the relaxations and the size correction", "known_error": "As it's run here, against 10 measured levels of interstitials (all in Si or Ge), this method was 0.08 eV off on average, or 7% of the gap (18% at worst), where guessing mid-gap is 27% off. Any that it didn't find in the gap (2) count as at its edge. That passed our mark. The tests of the method as it's run here weren't blind: the calculation, and our rules for which values count, were refined after results on those cases had been seen, though nothing was fitted to them. Formation energies were checked only for 8 interstitial 3d metals in Si, and were 0.43 eV (16%) from measured ones on average, and mostly too low.", "formation_energies": "They are VASP's, all lowered by 0.04 eV, which is our DFT code's difference from it on single points at a charge of +2, each with its own elements. That is because VASP's PAW files here are lighter."}, "values": {"host_band_gap_in_HSE06_eV": 2.75, "stable_charges": [2, 1, 0], "transition_levels": [{"charges": "+2/+1", "above_valence_band_eV": 1.63, "below_conduction_band_eV": 1.13}, {"charges": "+1/0", "above_valence_band_eV": 1.92, "below_conduction_band_eV": 0.84}], "formation_energy_with_fermi_level_at_valence_band_top_eV": {"+2": -1.61, "+1": 0.02, "0": 1.93, "-1": 5.41}, "formation_energy_with_fermi_level_in_mid_gap_eV": 1.14, "growth_for_these_energies": {"favours_the_defect": "most", "chemical_potentials_from_elements_at_0_K_eV": {"Mn": -0.23}, "in_equilibrium_with": ["elemental Cd", "solid CdTe from the Materials Project", "solid MnTe from our own calculations"]}, "unpaired_electrons": {"+2": 5, "+1": 4, "0": 5}, "capture_of_a_carrier": {"charge_before": 1, "captures": "hole", "zero_phonon_line_eV": 1.63, "relaxation_energy_eV": 1.07, "mean_phonon_energy_meV": null, "huang_rhys_factor": null, "classical_barrier_to_nonradiative_capture_eV": null, "emission_peak_if_radiative_eV": 0.56, "emission_width_at_300_K_eV": null}}, "bader_charges": {"method": "Bader's partition of r²SCAN+rVV10's density in our DFT code, on VASP's structures and spins, in units of e. They are usually much smaller than formal charges.", "by_the_cell's_charge": {"+2": {"guest": 0.9, "nearest_neighbours": [{"element": "Mg", "count": 3, "mean_charge": 1.61, "in_the_perfect_crystal": 1.6}, {"element": "Te", "count": 4, "mean_charge": -1.34, "in_the_perfect_crystal": -1.36}]}, "+1": {"guest": 0.9, "nearest_neighbours": [{"element": "Cd", "count": 1, "mean_charge": 0.27, "in_the_perfect_crystal": 0.62}, {"element": "Te", "count": 4, "mean_charge": -1.4, "in_the_perfect_crystal": -1.36}]}, "0": {"guest": 0.93, "nearest_neighbours": [{"element": "Cd", "count": 1, "mean_charge": -0.19, "in_the_perfect_crystal": 0.62}, {"element": "Te", "count": 4, "mean_charge": -1.42, "in_the_perfect_crystal": -1.36}]}}}, "second_code": {"method": "Our DFT code repeated the stable states in r²SCAN+rVV10 as single points on VASP's structures and spins, with its own PAW files and its own energies of the elements. It then searched each for a lower electronic state, with the spin free and the atoms held. The structures, the band edges, any change in a larger supercell and any hydrogen-like estimate are taken from the first calculation, so those aren't checked.", "levels_above_valence_band": {"(+2/+1)": {"VASP_eV": 1.63, "dft_eV": 1.64, "difference_as_percent_of_the_gap": 0.6}, "(+1/0)": {"VASP_eV": 1.92, "dft_eV": 1.95, "difference_as_percent_of_the_gap": 1.1}}, "formation_energy_from_the_elements_in_mid_gap": {"VASP_eV": 0.95, "dft_eV": 0.92, "difference_as_percent": -4.0}, "search_by_charge": {"+2": "It found no state more than 0.05 eV lower.", "+1": "It found no state more than 0.05 eV lower.", "0": "It found no state more than 0.05 eV lower."}}}, "HSE06": {"method": {"name": "HSE06 supercell at one k-point, with the atoms relaxed from where r²SCAN+rVV10 left them after a search in PBEsol, and from the structures that were supplied afterwards, and corrected for its size, with r²SCAN+rVV10's changes of energy in a larger supercell of 96 atoms", "program": "Our DFT code, after the semilocal runs in VASP 6.6.1, with our own scripts for the search, the relaxations and the size correction", "known_error": "As it's run here, against 9 measured levels of interstitials (all in Si or Ge), this method was 0.13 eV off on average, or 12% of the gap (28% at worst), where guessing mid-gap is 26% off. Any that it didn't find in the gap (2) count as at its edge. That missed our pass mark, since it lacked over a fifth of the levels. It gave no value for 1 more. The tests of the method as it's run here weren't blind: the calculation, and our rules for which values count, were refined after results on those cases had been seen, though nothing was fitted to them."}, "values": {"host_band_gap_eV": 2.75, "stable_charges": [2, 1, 0], "transition_levels": [{"charges": "+2/+1", "above_valence_band_eV": 1.76, "below_conduction_band_eV": 1.0}, {"charges": "+1/0", "above_valence_band_eV": 1.89, "below_conduction_band_eV": 0.87}], "capture_of_a_carrier": {"charge_before": 1, "captures": "hole", "zero_phonon_line_eV": 1.76, "relaxation_energy_eV": 1.12, "mean_phonon_energy_meV": null, "huang_rhys_factor": null, "classical_barrier_to_nonradiative_capture_eV": null, "emission_peak_if_radiative_eV": 0.64, "emission_width_at_300_K_eV": null}}}, "DD-RSH-CAM": {"method": {"name": "DD-RSH-CAM supercell at one k-point, with the atoms relaxed from where r²SCAN+rVV10 left them after a search in PBEsol, and from the structures that were supplied afterwards, and corrected for its size, with r²SCAN+rVV10's changes of energy in a larger supercell of 96 atoms", "program": "Our DFT code, after the semilocal runs in VASP 6.6.1, with our own scripts for the search, the relaxations and the size correction", "known_error": "As it's run here, against 9 measured levels of interstitials (all in Si or Ge), this method was 0.23 eV off on average, or 20% of the gap (54% at worst), and mostly too high, where guessing mid-gap is 26% off. Any that it didn't find in the gap (2) count as at its edge. That missed our pass mark, since it lacked over a fifth of the levels. It gave no value for 1 more. The tests of the method as it's run here weren't blind: the calculation, and our rules for which values count, were refined after results on those cases had been seen, though nothing was fitted to them."}, "values": {"host_band_gap_eV": 3.35, "stable_charges": [2, 1, 0], "transition_levels": [{"charges": "+2/+1", "above_valence_band_eV": 2.18, "below_conduction_band_eV": 1.17}, {"charges": "+1/0", "above_valence_band_eV": 2.22, "below_conduction_band_eV": 1.14}], "capture_of_a_carrier": {"charge_before": 1, "captures": "hole", "zero_phonon_line_eV": 2.18, "relaxation_energy_eV": 1.07, "mean_phonon_energy_meV": null, "huang_rhys_factor": null, "classical_barrier_to_nonradiative_capture_eV": null, "emission_peak_if_radiative_eV": 1.12, "emission_width_at_300_K_eV": null}}}}, "agreement": "The functionals r²SCAN+rVV10, HSE06 and DD-RSH-CAM agree that this defect can turn positive (a donor level), and that it is stable at a charge of +2, +1 and 0. A level counts here however deep it is, and needn't dope the crystal. Of the levels that can be compared, (+2/+1) differs most: r²SCAN+rVV10, HSE06 and DD-RSH-CAM put it 59%, 64% and 65% of the way up their gaps, and differ by 6% of the gap. These results aren't independent: they share the structures that were supplied, the hybrids otherwise start from r²SCAN+rVV10's structures and spins, or from each other's, and try no other charge, and r²SCAN+rVV10 takes HSE06's band edges.", "formation_energy_from_the_elements_in_mid_gap": {"about": "The guest comes from its element at 0 K, and any atom that it replaces returns to its own, so no compound limits their chemical potentials. The Fermi level is in the middle of HSE06's gap, and each method has its own lowest charge there. The elements have r²SCAN's structures and magnetic orders in each method, but for weak moments and moves worth under 0.05 eV, and any change that r²SCAN found in a larger supercell is added in each. Unless it's noted otherwise, the r²SCAN and rev-vdW-DF2 values are VASP's, shifted by our DFT code's difference from it on single points in r²SCAN. The HSE06 value comes from the same code and supercells as its levels, with no dispersion forces. The rev-vdW-DF2 value comes from single points in VASP on r²SCAN's structures and spins, at each charge within 0.5 eV of the lowest in r²SCAN. HSE06's and rev-vdW-DF2's formation energies haven't been checked against measurements. HSE06's value rests on elemental Mn, and a hybrid is poorly suited to a magnetic metal.", "r²SCAN+rVV10": {"program": "VASP, shifted towards our DFT code", "charge": 2, "energy_eV": 0.92}, "HSE06": {"program": "our DFT code", "charge": 2, "energy_eV": 0.28, "by_charge_with_fermi_level_at_valence_band_top_eV": {"+2": -2.47, "+1": -0.71, "0": 1.17}}, "rev-vdW-DF2": {"program": "VASP, shifted towards our DFT code", "charge": 2, "energy_eV": 1.63}, "agreement": {"on_the_sign": "they agree", "spread_eV": 1.35, "spread_as_percent_of_the_mean_size": 143}}, "explaining_quantities": {"about": "These are for the first supercell, and the charges that came out stable, except those whose energy is only an estimate. Each functional relaxes from the last one's structure, and stops once it's predicted to gain under 8 meV more (16 in r²SCAN, after its first step), so distances may be a few hundredths of an Å off its own minimum, or still the last one's. One k-point can split bonds that should be equal, by as much as 6% for a soft centre in a narrow gap, and so a splitting of that size doesn't show a real distortion. A guest's move off its site may be false too. Orbitals are Kohn–Sham ones at the supercell's one k-point, which misses the band edges, and count from that functional's own valence-band top with no correction for the cell's charge, so they aren't transition levels. The nearest atoms needn't all be bonded.", "host_band_edges_on_r²SCAN+rVV10's_structure_with_the_mean_potentials_aligned": {"r²SCAN+rVV10": {"valence_band_top_eV": 0.0, "conduction_band_bottom_eV": 2.4}, "HSE06": {"valence_band_top_eV": -0.29, "conduction_band_bottom_eV": 2.46}}, "host_static_permittivity_in_r²SCAN_principal_values": [7.9, 7.9, 7.9], "r²SCAN+rVV10": {"moments_and_shares": "within VASP's atomic spheres", "by_charge": {"+2": {"nearest_atoms_Å": {"Te": [2.75, 2.75, 2.75, 2.76], "Mg": [3.34, 3.35, 3.35, 3.36, 3.37, 3.37]}, "largest_move_of_a_host_atom_Å": 0.22, "the_cell's_moment_μB": 5, "moment_on_the_guest_μB": 4.32, "highest_filled_orbital": {"eV": -0.34, "percent_on_the_guest": 4}, "lowest_empty_orbital": {"eV": 2.15, "percent_on_the_guest": 87}}, "+1": {"no_atom_moved_in_this_functional": true, "nearest_atoms_Å": {"Cd": [2.7], "Te": [2.77, 2.78, 2.78, 2.78]}, "largest_move_of_a_host_atom_Å": 2.87, "the_cell's_moment_μB": 4, "moment_on_the_guest_μB": 4.17, "highest_filled_orbital": {"eV": 0.99, "percent_on_the_guest": 30}, "lowest_empty_orbital": {"eV": 1.96, "percent_on_the_guest": 10}}, "0": {"no_atom_moved_in_this_functional": true, "nearest_atoms_Å": {"Cd": [2.73], "Te": [2.76, 2.82, 2.82, 2.82]}, "largest_move_of_a_host_atom_Å": 2.75, "the_cell's_moment_μB": 5, "moment_on_the_guest_μB": 4.28, "highest_filled_orbital": {"eV": 1.65, "percent_on_the_guest": 8}, "lowest_empty_orbital": {"eV": 2.88, "percent_on_the_guest": 53}}}}, "HSE06": {"moments_and_shares": "Hirshfeld's and Voronoi's, in our DFT code", "by_charge": {"+2": {"no_atom_moved_in_this_functional": true, "nearest_atoms_Å": {"Te": [2.75, 2.75, 2.75, 2.76], "Mg": [3.34, 3.35, 3.35, 3.36, 3.37, 3.37]}, "largest_move_of_a_host_atom_Å": 0.22, "the_cell's_moment_μB": 5, "moment_on_the_guest_μB": 4.51, "highest_filled_orbital": {"eV": -0.37, "percent_on_the_guest": 1}, "lowest_empty_orbital": {"eV": 2.96, "percent_on_the_guest": 16}}, "+1": {"nearest_atoms_Å": {"Cd": [2.75], "Te": [2.77, 2.8, 2.8, 2.8]}, "largest_move_of_a_host_atom_Å": 2.87, "the_cell's_moment_μB": 4, "moment_on_the_guest_μB": 4.43, "highest_filled_orbital": {"eV": 1.18, "percent_on_the_guest": 17}, "lowest_empty_orbital": {"eV": 2.37, "percent_on_the_guest": 4}}, "0": {"nearest_atoms_Å": {"Cd": [2.76], "Te": [2.77, 2.84, 2.84, 2.84]}, "largest_move_of_a_host_atom_Å": 2.75, "the_cell's_moment_μB": 5, "moment_on_the_guest_μB": 4.54, "highest_filled_orbital": {"eV": 1.77, "percent_on_the_guest": 3}, "lowest_empty_orbital": {"eV": 3.45, "percent_on_the_guest": 19}}}}, "DD-RSH-CAM": {"moments_and_shares": "Hirshfeld's and Voronoi's, in our DFT code", "by_charge": {"+2": {"nearest_atoms_Å": {"Te": [2.78, 2.78, 2.78, 2.78], "Mg": [3.35, 3.36, 3.36, 3.37, 3.38, 3.38]}, "largest_move_of_a_host_atom_Å": 0.25, "the_cell's_moment_μB": 5, "moment_on_the_guest_μB": 4.69, "highest_filled_orbital": {"eV": -0.39, "percent_on_the_guest": 0}, "lowest_empty_orbital": {"eV": 3.53, "percent_on_the_guest": 17}}, "+1": {"nearest_atoms_Å": {"Te": [2.8, 2.85, 2.85, 2.85], "Cd": [2.82]}, "largest_move_of_a_host_atom_Å": 2.89, "the_cell's_moment_μB": 4, "moment_on_the_guest_μB": 4.69, "highest_filled_orbital": {"eV": 1.46, "percent_on_the_guest": 9}, "lowest_empty_orbital": {"eV": 2.92, "percent_on_the_guest": 3}}, "0": {"nearest_atoms_Å": {"Te": [2.8, 2.88, 2.89, 2.89], "Cd": [2.81]}, "largest_move_of_a_host_atom_Å": 2.77, "the_cell's_moment_μB": 5, "moment_on_the_guest_μB": 4.75, "highest_filled_orbital": {"eV": 1.9, "percent_on_the_guest": 2}, "lowest_empty_orbital": {"eV": 4.19, "percent_on_the_guest": 5}}}}}, "structure": {"host": {"relaxed_in": "r²SCAN+rVV10", "relaxed_by": "our DFT code", "cell": {"a": 6.458}, "sites": [["Mg", "3c", 0, 0.5, 0.5], ["Cd", "1a", 0, 0, 0], ["Te", "4e", 0.2529, 0.2529, 0.2529]], "starting_structure": "an ordered model of a disordered alloy, made by putting other elements into a structure from the Materials Project or the Crystallography Open Database and relaxing it with the learned potential PET-OMat"}, "defect_in_r²SCAN+rVV10": {"supercell_vectors_Å": [[6.458, -6.458, 6.458], [6.458, -6.458, -6.458], [6.458, 12.917, 0.0]], "the_16_nearest_atoms_from_the_guest_by_charge_Å": {"+2": [["Te", -1.59, -1.58, -1.59], ["Te", 1.59, 1.59, -1.59], ["Te", 1.6, -1.59, 1.58], ["Te", -1.6, 1.6, 1.58], ["Mg", 0.0, 0.0, 3.34], ["Mg", 0.0, 0.01, -3.35], ["Mg", 0.0, -3.35, 0.0], ["Mg", 0.0, 3.36, 0.0], ["Mg", 3.37, 0.01, 0.0], ["Mg", -3.37, -0.01, 0.0], ["Te", -1.62, -1.61, 4.86], ["Te", 1.61, 1.62, 4.86], ["Te", -1.61, -4.87, 1.61], ["Te", 1.61, 4.87, 1.62], ["Te", -4.89, -1.62, 1.62], ["Te", 4.89, 1.62, 1.61]], "+1": [["Cd", -1.56, 1.56, 1.56], ["Te", 1.59, -1.6, -1.6], ["Te", -1.53, 1.54, -1.73], ["Te", -1.55, -1.74, 1.52], ["Te", 1.73, 1.55, 1.53], ["Mg", 0.11, -3.35, 3.08], ["Mg", -3.12, -0.12, -3.34], ["Mg", 0.13, 3.12, -3.34], ["Mg", 3.37, -0.08, 3.09], ["Mg", 3.35, 3.13, -0.12], ["Mg", -3.15, -3.36, -0.12], ["Mg", -3.25, 3.26, -0.29], ["Mg", -3.25, -0.3, 3.26], ["Mg", 3.27, -3.27, -0.12], ["Mg", 0.3, 3.26, 3.26], ["Mg", 3.26, -0.14, -3.27]], "0": [["Cd", -1.59, 1.57, 1.57], ["Te", 1.59, -1.61, -1.58], ["Te", -1.58, -1.72, 1.58], ["Te", 1.71, 1.59, 1.58], ["Te", -1.59, 1.58, -1.72], ["Mg", 3.22, -0.02, -3.19], ["Mg", 3.21, -3.22, 0.01], ["Mg", 0.01, -3.24, -3.2], ["Mg", 0.03, 3.2, -3.27], ["Mg", 3.27, -0.02, 3.21], ["Mg", -3.23, -3.26, -0.03], ["Mg", 3.27, 3.22, -0.03], ["Mg", 0.02, -3.28, 3.22], ["Mg", -3.22, -0.05, -3.27], ["Mg", 0.07, 3.24, 3.25], ["Mg", -3.25, -0.1, 3.25]]}}}, "notes": {"on all the methods": ["Charges from +3 to −3 were calculated, in a supercell of 48 atoms whose images lie 11.2 Å apart. There, at one mean-value k-point, away from Γ, VASP relaxed 209 defect structures with PBEsol, and then, with r²SCAN+rVV10, the best at each charge that the defect held. A relaxation stops, often at its first step in the second functional, once it is predicted to gain under 4 meV more in the first or 8 meV in the second (16 after its first step), and that gain is counted. One that runs out of steps may have up to 50 meV left. The size correction (after Kumagai and Oba) uses a static permittivity of 7.9. Of the structures in PBEsol, 120 began from random places, at charges of +2, +1, 0, −1 and −2, and four of these came to no usable end. An earlier best structure at each such charge was also relaxed further in PBEsol, towards a tolerance of 0.2 meV. Where PBEsol left other forms near the best there, the lowest few were relaxed in r²SCAN+rVV10 too. Last, eleven in PBEsol began from the best structure of a nearby charge, which led to a lower state at a charge of 0 and −3. That stage, with its finds carried to nearby charges, lowered the first supercell's own state by 0.28 eV at +1, 0.43 eV at 0, 0.37 eV at −1 and 0.07 eV at −3. After all that, two more structures were supplied, since other runs of ours suggested a lower state or a further stable charge. At +1 and 0 there were two that we had reached by relaxations, at this charge or others, from a starting structure with the guest in a host atom's place and that atom beside it. Each was relaxed in r²SCAN+rVV10 in the first supercell and, if it was sound there, in the larger one, which decides. That lowered r²SCAN+rVV10's own state by 0.17 eV at +1 and 0.90 eV at 0. Each form that we had reached so was also tried in PBEsol at any nearby charge where it seemed promising, and only the best were supplied.", "But for what was supplied, only its likeliest places and some random ones were calculated, so a lower one may have been missed.", "A guest that takes a host atom's site, and leaves that atom between the others, can count as this defect too, but the search often misses such forms. The values aren't compared with those of the two as separate defects, which may cost less.", "At a charge of +1 and 0 it has in effect taken one Cd's site in the first supercell, so the atom without a site is the host's.", "Only the nearest neighbours are listed, so longer bonds may be left out.", "Every value leaves out spin–orbit coupling, which in r²SCAN+rVV10 narrows the host's gap by 0.26 eV (11%).", "The host was relaxed with its symmetry kept. On a coarser k-mesh that both codes took, VASP's gap with the supercell's PAW files differs from our DFT code's in HSE06 by −0.081 eV (−3.0%), and in DD-RSH-CAM by −0.085 eV (−2.5%). The conduction-band bottom is set by our DFT code's gap, so depths below it from VASP's cells would change by as much against VASP's own.", "DD-RSH-CAM's share of exact exchange comes from the electronic permittivity in r²SCAN, and wasn't made self-consistent. Fitted to the screening in the random-phase approximation on r²SCAN's bands, its inverse range is 1.11 Å⁻¹.", "The search can still miss a lower structure. In 91 settled defects of a random sample, twelve further random starting structures at each charge that they held lowered the least energy at some Fermi level by over 0.1 eV in 11, in r²SCAN's first supercell. The median of those falls was 0.4 eV (17% of the gap), and the largest 1.9 eV. Counting unstable charges too, 27 of 424 states fell by over 0.1 eV. This record's search had one more round than was tested there, and how often that still misses a structure wasn't measured.", "At a charge of +1, 0, −1 and −3, the search's last stage replaced its earlier state, for a gain of under 0.5 eV. That earlier state could still be the lower in a larger supercell or a hybrid.", "To scale any error here, 0.1 eV is 3.6% of this crystal's gap in HSE06. The tests and other runs of ours that the methods' notes cite mostly used earlier builds of the programs."], "on r²SCAN+rVV10": ["Aligned by the mean electrostatic potential, HSE06's valence-band top lies 0.29 eV below r²SCAN+rVV10's, and its conduction-band bottom 0.06 eV above r²SCAN+rVV10's, whose gap is 2.40 eV with the supercell's settings. Unless it is said below, a deep level stays put while those edges move, so its depth changes by that edge's shift.", "With r²SCAN+rVV10, VASP also relaxed the states that are stable or nearly so in a larger supercell, of 96 atoms whose images lie 15.8 Å apart, and corrected them likewise. That changed their energies by −0.02 eV at +2, −0.03 eV at +1, −0.07 eV at 0 and −0.01 eV at −1. The results include those changes, while the structures and the relaxation that follows a capture are the first cell's. Any other charge takes the change of the nearest one that was repeated. Counting from the valence-band top, the first cell alone gave (+2/+1) at 1.64 eV; (+1/0) at 1.95 eV.", "At a charge of +2, with five unpaired electrons and 96% of the atoms' spin on one Mn, it has 4 Te at 2.75 Å and 3 Mg at 3.35 Å. At a charge of +1, with four unpaired electrons and 93% of the atoms' spin on one Mn, it has 1 Cd at 2.70 Å and 4 Te at 2.78 Å, and one Cd atom has moved 2.9 Å away from it. At a charge of 0, with five unpaired electrons and 96% of the atoms' spin on one Mn, it has 1 Cd at 2.73 Å and 4 Te at 2.76 to 2.82 Å, and one Cd atom has moved 2.7 Å away from it.", "These energies put the crystal 1 meV per atom above its competing phases of other formulas, which is within the functional's error, so it is taken as level with them, which narrows the chemical potentials' range or fixes them. From its element at 0 K, whatever else that would form, it costs 0.23 eV less.", "At a charge of +1 the defect can capture a hole from the valence-band top, which frees 1.63 eV. The atoms then rearrange, by 49.6 amu^½ Å in mass-weighted distance, and give 1.07 eV to phonons, so the emission peaks at 0.56 eV. Of that relaxation, 0.11 eV is the correction for the cell's size, mostly for the ions' polarisation beyond it. The motion and its forces are only those within the cell. An atom moves by 1.5 Å or more, even to the nearest copy of the final structure. Any error in HSE06's gap passes into these energies. So this capture's relaxation may include a step from one well to another, which one pair of parabolas doesn't describe, and no phonon energy, Huang–Rhys factor, barrier or width is given. This isn't the light of a transition within Mn's own d or f shells, which wasn't calculated. In our tests of an earlier version of this method in GaN, emission peaks were 0.15 to 0.9 eV too low, or 4 to 26% of its gap. The guest has a host atom's site at a charge of +1 but not at +2, so the zero-phonon line and any relaxation energy include that rearrangement, which a capture may not bring about.", "Where Mn has a partly filled d or f shell, its levels are less sure, since r²SCAN misplaces such a shell.", "With the Fermi level at the valence-band top, the formation energy is 8.59 eV at a charge of −2 and 11.89 eV at −3. By these runs those charges are never stable, and in a larger cell the defect may not keep them.", "No formation energy is given at a charge of +3, where the spin that lay lowest in PBEsol had some of its charge in a band, so that the one that was kept may be an excited state.", "With the Fermi level less than 0.80 eV above the valence-band top its energy is below zero, so it would form until it had pushed the Fermi level back.", "HSE06 often makes so wide a gap too narrow, by a few tenths of an eV or, in the widest, by over 2 eV, so levels may lie further from one edge or both than is given, and one just inside the true gap may be missed. The edges' error also passes into the formation energies of charged states, and of those with a shallow or localised carrier.", "The chemical potentials rest on energies at 0 K in r²SCAN+rVV10, by our DFT code, of the elements, the host and any competing phases, each relaxed within its symmetry and searched for lower magnetic states in small cells. Those phases were picked from lists of known and predicted crystals by earlier calculations and learned potentials' estimates, so one may have been missed. Unmeasured cells that seem to be only the host with a little of the guest weren't counted."], "on HSE06": ["Our DFT code then relaxed the perfect cell and eleven of the defect's structures in HSE06, on the same lattice but without dispersion forces. The perfect cell's atoms hardly moved. The valence-band top and the gap of 2.75 eV are HSE06's by our DFT code for the crystal's own cell, whose atoms were relaxed likewise, but on a k-mesh and with its symmetry kept. That hardly changed the gap.", "At each structure's end our DFT code searched for a lower electronic state, with the net spin free. The atoms were held in that search, so it can miss a state that is lower only once they have moved. At a charge of +3 it found a state 1.62 eV lower, with a net moment of 4.0 μB, which isn't counted, since a carrier is in a band or a wide orbital there, which gains too much by exchange with itself in so small a cell.", "Last, this hybrid relaxed the defect straight from each supplied structure. At +1 and 0 that gave the state that counts, whose gain on relaxing is from there.", "With r²SCAN+rVV10, VASP also relaxed the states that are stable or nearly so in a larger supercell, of 96 atoms whose images lie 15.8 Å apart, and corrected them likewise. That changed their energies by −0.02 eV at +2, −0.03 eV at +1, −0.07 eV at 0 and −0.01 eV at −1. HSE06 wasn't run in that cell, and its energies at those charges are given the same changes. Any other charge takes the change of the nearest one that was repeated.", "As the Fermi level rises through the gap, the defect's charge goes from +2 to +1, then 0. (+2/+1) lies 1.76 eV above the valence-band top and 1.00 eV below the conduction-band bottom. (+1/0) lies 1.89 eV above the valence-band top and 0.87 eV below the conduction-band bottom. No negative state was found to be stable in the gap.", "Counting from the valence-band top, the study from r²SCAN+rVV10's energies, in the same gap, has (+2/+1) at 1.63 eV; (+1/0) at 1.92 eV.", "At a charge of +2, with five unpaired electrons and 90% of the atoms' spin on one Mn, it has 4 Te at 2.75 Å and 3 Mg at 3.35 Å. At a charge of +1, with four unpaired electrons and 89% of the atoms' spin on one Mn, it has 1 Cd at 2.75 Å and 4 Te at 2.77 to 2.80 Å, and one Cd atom has moved 2.9 Å away from it. At a charge of 0, with five unpaired electrons and 91% of the atoms' spin on one Mn, it has 1 Cd at 2.76 Å and 4 Te at 2.77 to 2.84 Å, and one Cd atom has moved 2.8 Å away from it.", "The defect's own relaxation in HSE06 gained 0.01 eV at +3, 0.00 eV at +2, 0.01 eV at +1, 0.01 eV at 0, 0.01 eV at −1, 0.17 eV at −2 and 0.09 eV at −3.", "At a charge of +1 the defect can capture a hole from the valence-band top, which frees 1.76 eV. The atoms then rearrange, by 49.8 amu^½ Å in mass-weighted distance, and give 1.12 eV to phonons, so the emission peaks at 0.64 eV. Of that relaxation, 0.11 eV is the correction for the cell's size, mostly for the ions' polarisation beyond it. The motion and its forces are only those within the cell. An atom moves by 1.5 Å or more, even to the nearest copy of the final structure. Any error in HSE06's gap passes into these energies. So this capture's relaxation may include a step from one well to another, which one pair of parabolas doesn't describe, and no phonon energy, Huang–Rhys factor, barrier or width is given. This isn't the light of a transition within Mn's own d or f shells, which wasn't calculated. This hybrid's light, as it's calculated here, wasn't checked against measurement. The guest has a host atom's site at a charge of +1 but not at +2, so the zero-phonon line and any relaxation energy include that rearrangement, which a capture may not bring about.", "Where Mn has a partly filled d or f shell, its levels are less sure, since its starting structures and spins come mostly from semilocal functionals, and a hybrid too can misplace such a shell.", "The charge +1 is stable by only 0.06 eV, which is within this method's error, so it may not be stable at all. HSE06 often makes so wide a gap too narrow, by a few tenths of an eV or, in the widest, by over 2 eV, so levels may lie further from one edge or both than is given, and one just inside the true gap may be missed."], "on DD-RSH-CAM": ["Our DFT code then relaxed the perfect cell and eleven of the defect's structures in DD-RSH-CAM, on the same lattice but without dispersion forces. The perfect cell's atoms moved by up to 0.01 Å, which gained 0.00 eV, and the defect's structures were given the same moves beforehand. The valence-band top and the gap of 3.36 eV are DD-RSH-CAM's by our DFT code for the crystal's own cell, whose atoms were relaxed likewise, but on a k-mesh and with its symmetry kept. That narrowed the gap by 0.01 eV. DD-RSH-CAM's share of exact exchange falls from 100% at short range to 18% at long range, which is the inverse of the crystal's electronic permittivity, and is half way between at 0.4 Å.", "At each structure's end our DFT code searched for a lower electronic state, with the net spin free. The atoms were held in that search, so it can miss a state that is lower only once they have moved. For the states that count it found none more than 0.03 eV lower.", "Last, this hybrid relaxed the defect straight from each supplied structure. At +1 and 0 that gave the state that counts, whose gain on relaxing is from there.", "With r²SCAN+rVV10, VASP also relaxed the states that are stable or nearly so in a larger supercell, of 96 atoms whose images lie 15.8 Å apart, and corrected them likewise. That changed their energies by −0.02 eV at +2, −0.03 eV at +1, −0.07 eV at 0 and −0.01 eV at −1. DD-RSH-CAM wasn't run in that cell, and its energies at those charges are given the same changes. Any other charge takes the change of the nearest one that was repeated.", "As the Fermi level rises through the gap, the defect's charge goes from +2 to +1, then 0. (+2/+1) lies 2.18 eV above the valence-band top and 1.17 eV below the conduction-band bottom. (+1/0) lies 2.22 eV above the valence-band top and 1.14 eV below the conduction-band bottom. No negative state was found to be stable in the gap (though the crossing (0/−2) lies only 0.37 eV inside the conduction band).", "Counting from the valence-band top, the study from r²SCAN+rVV10's energies, in HSE06's gap of 2.8 eV, has (+2/+1) at 1.63 eV; (+1/0) at 1.92 eV. That puts (+2/+1) 1.13 eV and (+1/0) 0.84 eV below HSE06's conduction-band bottom.", "At a charge of +2, with five unpaired electrons and 94% of the atoms' spin on one Mn, it has 4 Te at 2.78 Å and 6 Mg at 3.37 Å. At a charge of +1, with four unpaired electrons and 86% of the atoms' spin on one Mn, it has 4 Te at 2.80 to 2.85 Å and 1 Cd at 2.82 Å, and one Cd atom has moved 2.9 Å away from it. At a charge of 0, with five unpaired electrons and 95% of the atoms' spin on one Mn, it has 4 Te at 2.80 to 2.89 Å and 1 Cd at 2.81 Å, and one Cd atom has moved 2.8 Å away from it.", "In DD-RSH-CAM some of the charge is in a band at a charge of +3, so that state is left out.", "The defect's own relaxation in DD-RSH-CAM gained 0.01 eV at +2, 0.08 eV at +1, 0.05 eV at 0, 0.11 eV at −1, 0.33 eV at −2 and 0.54 eV at −3.", "At a charge of +1 the defect can capture a hole from the valence-band top, which frees 2.18 eV. The atoms then rearrange, by 50.1 amu^½ Å in mass-weighted distance, and give 1.07 eV to phonons, so the emission peaks at 1.12 eV. Of that relaxation, 0.11 eV is the correction for the cell's size, mostly for the ions' polarisation beyond it. The motion and its forces are only those within the cell. An atom moves by 1.5 Å or more, even to the nearest copy of the final structure. Any error in DD-RSH-CAM's gap passes into these energies. So this capture's relaxation may include a step from one well to another, which one pair of parabolas doesn't describe, and no phonon energy, Huang–Rhys factor, barrier or width is given. This isn't the light of a transition within Mn's own d or f shells, which wasn't calculated. This hybrid's light, as it's calculated here, wasn't checked against measurement. The guest has a host atom's site at a charge of +1 but not at +2, so the zero-phonon line and any relaxation energy include that rearrangement, which a capture may not bring about.", "Where Mn has a partly filled d or f shell, its levels are less sure, since its starting structures and spins come mostly from semilocal functionals, and a hybrid too can misplace such a shell.", "The charge +1 is stable by only 0.02 eV, which is within this method's error, so it may not be stable at all."]}, "run_times": ["HSE06 single point, with a search for lower states, in our DFT code (48 atoms): 19 s on one H200.", "HSE06 relaxation, with a search for lower states, in our DFT code (48 atoms): 11 s on one H200.", "HSE06 band edges of the host in our DFT code, 2 runs (8 atoms): 7 to 15 s each on 16 vCPUs (AMD EPYC).", "HSE06 relaxation of the host's own cell in our DFT code (8 atoms): 12 s on 8 vCPUs (Intel Xeon).", "HSE06 relaxation, with a search for lower states, in our DFT code, 9 runs (49 atoms): 500 to 1,894 s each on 8 vCPUs (AMD EPYC, Intel Xeon).", "DD-RSH-CAM single point, with a search for lower states, in our DFT code (48 atoms): 22 s on one H200.", "DD-RSH-CAM relaxation, with a search for lower states, in our DFT code (48 atoms): 21 s on one H200.", "DD-RSH-CAM band edges of the host in our DFT code, 2 runs (8 atoms): 10 to 39 s each on 16 vCPUs (AMD EPYC, Intel Xeon).", "DD-RSH-CAM relaxation of the host's own cell in our DFT code (8 atoms): 51 s on 8 vCPUs (Intel Xeon).", "DD-RSH-CAM relaxation, with a search for lower states, in our DFT code, 10 runs (48 to 49 atoms): 792 to 20,111 s each on 8 vCPUs (AMD EPYC, Intel Xeon).", "HSE06 relaxation, with a search for lower states, in our DFT code, 3 runs (49 atoms): 21 to 32 s each on one H100.", "HSE06 single point, with a search for lower states, in our DFT code (49 atoms): 22 s on one H100.", "DD-RSH-CAM relaxation, with a search for lower states, in our DFT code, 3 runs (49 atoms): 35 to 49 s each on one H100.", "DD-RSH-CAM single point, with a search for lower states, in our DFT code (49 atoms): 23 s on one H100.", "HSE06 single point of a reference in our DFT code (29 atoms): 716 s on 8 vCPUs (AMD EPYC).", "r²SCAN+rVV10 single point, with a search for lower states, in our DFT code, 4 runs (48 to 49 atoms): 52 to 360 s each on 8 vCPUs (AMD EPYC, AMD EPYC 9755, Intel Xeon).", "r²SCAN+rVV10 single point of a reference in our DFT code (29 atoms): 79 s on 8 vCPUs (AMD EPYC)."]}